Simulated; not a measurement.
{"formula": "GeO2", "space_group": "P4_2/mnm", "property": "a dopant's or impurity's charge states, levels and formation energy", "of": {"defect": "Hf on Ge's site"}, "series": ["Guests on Ge's site in GeO2 (P4_2/mnm)", "Hf on Ge's site in different crystals"], "results": {"r²SCAN": {"method": {"name": "r²SCAN supercell at one k-point, searched from several starting structures in PBEsol, corrected for its size, and set against HSE06's band edges, with the energies of the states that are stable or nearly so from a larger supercell of 234 atoms", "program": "VASP 6.6.1 for the supercells and the alignment of the band edges, and our DFT code for the host's permittivities, gap in HSE06 and competing phases, with our own scripts for the search, the relaxations and the size correction", "known_error": "As it's run here, against 33 measured levels of 4d and 5d metals on a site (21 in Si or Ge), this method was 0.18 eV off on average, or 14% of the gap (35% at worst), and mostly too high, where guessing mid-gap is 26% off. Any that it didn't find in the gap (5) count as at its edge. That passed our mark. The tests of the method as it's run here weren't blind: the calculation, and our rules for which values count, were refined after results on those cases had been seen, though nothing was fitted to them. Formation energies were checked only for 8 interstitial 3d metals in Si, and were 0.43 eV (16%) from measured ones on average, and mostly too low.", "formation_energies": "They are VASP's, all raised by 0.20 eV, which is our DFT code's difference from it on single points at a charge of 0, each with its own elements. That is because VASP's PAW files here are lighter."}, "values": {"host_band_gap_in_HSE06_eV": 3.76, "stable_charges": [0], "transition_levels": [], "formation_energy_with_fermi_level_at_valence_band_top_eV": {"0": 1.4}, "formation_energy_with_fermi_level_in_mid_gap_eV": 1.4, "growth_for_these_energies": {"favours_the_defect": "most", "chemical_potentials_from_elements_at_0_K_eV": {"Hf": -6.07, "Ge": 0.0}, "in_equilibrium_with": ["solid HfGeO₄ from the Materials Project"]}}, "bader_charges": {"method": "Bader's partition of r²SCAN's density in our DFT code, on VASP's structures and spins, in units of e. They are usually much smaller than formal charges.", "by_the_cell's_charge": {"0": {"guest": 2.75, "atom_that_it_replaces": 2.61, "nearest_neighbours": [{"element": "O", "count": 6, "mean_charge": -1.33, "in_the_perfect_crystal": -1.3}]}}}, "second_code": {"method": "Our DFT code repeated the stable states in r²SCAN as single points on VASP's structures and spins, with its own PAW files and its own energies of the elements. It then searched each for a lower electronic state, with the spin free and the atoms held. The structures, the band edges, any change in a larger supercell and any hydrogen-like estimate are taken from the first calculation, so those aren't checked.", "formation_energy_from_the_elements_in_mid_gap": {"VASP_eV": -4.87, "dft_eV": -4.67, "difference_as_percent": 4.2}, "search_by_charge": {"0": "It found no state more than 0.05 eV lower."}}}, "HSE06": {"method": {"name": "HSE06 supercell at one k-point, with the atoms relaxed from where r²SCAN left them after a search in PBEsol, and corrected for its size, with r²SCAN's changes of energy in a larger supercell of 234 atoms", "program": "Our DFT code, after the semilocal runs in VASP 6.6.1, with our own scripts for the search, the relaxations and the size correction", "known_error": "As it's run here, against 33 measured levels of 4d and 5d metals on a site (21 in Si or Ge), this method was 0.12 eV off on average, or 10% of the gap (32% at worst), and mostly too high, where guessing mid-gap is 26% off. Any that it didn't find in the gap (6) count as at its edge. That passed our mark. The tests of the method as it's run here weren't blind: the calculation, and our rules for which values count, were refined after results on those cases had been seen, though nothing was fitted to them."}, "values": {"host_band_gap_eV": 3.78, "stable_charges": [0], "transition_levels": []}}, "DD-RSH-CAM": {"method": {"name": "DD-RSH-CAM supercell at one k-point, with the atoms relaxed from where r²SCAN left them after a search in PBEsol, and corrected for its size, with r²SCAN's changes of energy in a larger supercell of 234 atoms", "program": "Our DFT code, after the semilocal runs in VASP 6.6.1, with our own scripts for the search, the relaxations and the size correction", "known_error": "As it's run here, against 31 measured levels of 4d and 5d metals on a site (21 in Si or Ge), this method was 0.17 eV off on average, or 13% of the gap (32% at worst), and mostly too high, where guessing mid-gap is 25% off. Any that it didn't find in the gap (6) count as at its edge. That passed our mark. It gave no value for 2 more. The tests of the method as it's run here weren't blind: the calculation, and our rules for which values count, were refined after results on those cases had been seen, though nothing was fitted to them."}, "values": {"host_band_gap_eV": 5.19, "stable_charges": [0], "further_charges_may_be_stable": true, "transition_levels": []}}}, "agreement": "The functionals r²SCAN, HSE06 and DD-RSH-CAM agree that this defect stays neutral, with no donor or acceptor level. Further charges may be stable in DD-RSH-CAM. These results aren't independent: the hybrids start from r²SCAN's structures and spins, or from each other's, and try no other charge, and r²SCAN takes HSE06's band edges.", "formation_energy_from_the_elements_in_mid_gap": {"about": "The guest comes from its element at 0 K, and any atom that it replaces returns to its own, so no compound limits their chemical potentials. The Fermi level is in the middle of HSE06's gap, and each method has its own lowest charge there. The elements have r²SCAN's structures and magnetic orders in each method, but for weak moments and moves worth under 0.05 eV, and any change that r²SCAN found in a larger supercell is added in each. Unless it's noted otherwise, the r²SCAN and rev-vdW-DF2 values are VASP's, shifted by our DFT code's difference from it on single points in r²SCAN. The HSE06 value comes from the same code and supercells as its levels, with no dispersion forces. The rev-vdW-DF2 value comes from single points in VASP on r²SCAN's structures and spins, at each charge within 0.5 eV of the lowest in r²SCAN. HSE06's and rev-vdW-DF2's formation energies haven't been checked against measurements. HSE06's value rests on elemental Hf, and a hybrid is poorly suited to a metal with partly filled d bands. The shift of VASP's values is 0.20 eV upwards.", "r²SCAN": {"program": "VASP, shifted towards our DFT code", "charge": 0, "energy_eV": -4.67}, "HSE06": {"program": "our DFT code", "charge": 0, "energy_eV": -4.6, "by_charge_with_fermi_level_at_valence_band_top_eV": {"0": -4.6}}, "rev-vdW-DF2": {"program": "VASP, shifted towards our DFT code", "charge": 0, "energy_eV": -4.11}, "agreement": {"on_the_sign": "they agree", "spread_eV": 0.56, "spread_as_percent_of_the_mean_size": 13}}, "explaining_quantities": {"about": "These are for the first supercell, and the charges that came out stable, except those whose energy is only an estimate. Each functional relaxes from the last one's structure, and stops once it's predicted to gain under 8 meV more (16 in r²SCAN, after its first step), so distances may be a few hundredths of an Å off its own minimum, or still the last one's. One k-point can split bonds that should be equal, by as much as 6% for a soft centre in a narrow gap, and so a splitting of that size doesn't show a real distortion. A guest's move off its site may be false too. Orbitals are Kohn–Sham ones at the supercell's one k-point, which misses the band edges, and count from that functional's own valence-band top with no correction for the cell's charge, so they aren't transition levels. The nearest atoms needn't all be bonded.", "host_band_edges_on_r²SCAN's_structure_with_the_mean_potentials_aligned": {"r²SCAN": {"valence_band_top_eV": 0.0, "conduction_band_bottom_eV": 2.48}, "HSE06": {"valence_band_top_eV": -0.94, "conduction_band_bottom_eV": 2.82}}, "host_static_permittivity_in_r²SCAN_principal_values": [10.5, 14.3, 14.3], "r²SCAN": {"moments_and_shares": "within VASP's atomic spheres", "nearest_atoms_of_the_replaced_atom_Å": {"O": [1.88, 1.88, 1.88, 1.88, 1.9, 1.9]}, "by_charge": {"0": {"nearest_atoms_Å": {"O": [2.02, 2.02, 2.02, 2.02, 2.03, 2.02]}, "guest_off_its_site_Å": 0.01, "largest_move_of_a_host_atom_Å": 0.15, "the_cell's_moment_μB": 0, "highest_filled_orbital": {"eV": -0.19, "percent_on_the_guest": 0}, "lowest_empty_orbital": {"eV": 3.59, "percent_on_the_guest": 0}}}}, "HSE06": {"moments_and_shares": "Hirshfeld's and Voronoi's, in our DFT code", "nearest_atoms_of_the_replaced_atom_Å": {"O": [1.88, 1.88, 1.88, 1.88, 1.91, 1.91]}, "by_charge": {"0": {"nearest_atoms_Å": {"O": [2.03, 2.03, 2.03, 2.03, 2.03, 2.03]}, "guest_off_its_site_Å": 0.0, "largest_move_of_a_host_atom_Å": 0.16, "the_cell's_moment_μB": 0, "highest_filled_orbital": {"eV": -0.21, "percent_on_the_guest": 0}, "lowest_empty_orbital": {"eV": 4.94, "percent_on_the_guest": 0}}}}, "DD-RSH-CAM": {"moments_and_shares": "Hirshfeld's and Voronoi's, in our DFT code", "nearest_atoms_of_the_replaced_atom_Å": {"O": [1.87, 1.87, 1.87, 1.87, 1.92, 1.92]}, "by_charge": {"+2": {"is_settled": false, "nearest_atoms_Å": {"O": [1.92, 1.92, 1.99, 2.06, 2.15, 2.18]}, "guest_off_its_site_Å": 0.5, "largest_move_of_a_host_atom_Å": 0.91, "the_cell's_moment_μB": 0, "highest_filled_orbital": {"eV": -0.22, "percent_on_the_guest": 0}, "lowest_empty_orbital": {"eV": 6.12, "percent_on_the_guest": 1}}, "0": {"nearest_atoms_Å": {"O": [2.03, 2.03, 2.03, 2.03, 2.04, 2.04]}, "guest_off_its_site_Å": 0.0, "largest_move_of_a_host_atom_Å": 0.16, "the_cell's_moment_μB": 0, "highest_filled_orbital": {"eV": -0.21, "percent_on_the_guest": 0}, "lowest_empty_orbital": {"eV": 6.47, "percent_on_the_guest": 0}}}}}, "structure": {"host": {"relaxed_in": "r²SCAN", "relaxed_by": "our DFT code", "cell": {"a": 4.412, "c": 2.87}, "sites": [["Ge", "2a", 0, 0, 0], ["O", "4f", 0.3061, 0.3061, 0]], "starting_structure": "a measured one from the Crystallography Open Database"}, "defect_in_r²SCAN": {"supercell_vectors_Å": [[0.0, 8.823, -5.74], [8.823, 0.0, -5.74], [-8.823, 0.0, -5.74]], "the_16_nearest_atoms_from_the_guest_by_charge_Å": {"0": [["O", 1.42, 1.43, 0.0], ["O", -1.43, -1.42, 0.0], ["O", 0.9, -0.9, -1.57], ["O", 0.9, -0.9, 1.57], ["O", -0.91, 0.9, -1.57], ["O", -0.91, 0.91, 1.57], ["Ge", -0.01, 0.0, 2.93], ["Ge", -0.01, 0.0, -2.93], ["O", 3.03, -1.33, 0.0], ["O", 1.33, -3.04, 0.0], ["O", -1.34, 3.05, 0.0], ["O", -3.05, 1.34, 0.0], ["O", 1.35, 1.36, -2.88], ["O", 1.35, 1.36, 2.88], ["O", -1.36, -1.35, -2.88], ["O", -1.36, -1.35, 2.88]]}}}, "notes": {"on all the methods": ["Charges from +2 to −2 were calculated, in a supercell of 96 atoms whose images lie 10.5 Å apart. There, at one mean-value k-point, away from Γ, VASP relaxed 25 defect structures with PBEsol, and then, with r²SCAN, the best at each charge that the defect held. A relaxation stops, often at its first step in the second functional, once it is predicted to gain under 4 meV more in the first or 8 meV in the second (16 after its first step), and that gain is counted. One that runs out of steps may have up to 50 meV left. The size correction (after Kumagai and Oba) uses a static permittivity of 10.5 to 14.3 by axis. Of the structures in PBEsol, 4 began from random distortions, at a charge of 0. Where PBEsol left other forms near the best there, the lowest few were relaxed in r²SCAN too. Last, one in PBEsol began from the best structure of a nearby charge. That stage found no clearly lower state that is counted.", "An electron that might trap itself beside it wasn't sought.", "Only the nearest neighbours are listed, so longer bonds may be left out.", "Every value leaves out spin–orbit coupling, which in r²SCAN hardly changes the host's gap. It is strong in the 5d shell of Hf, so any level or spin that involves that shell is less sure.", "The host was relaxed with its symmetry kept. On a coarser k-mesh that both codes took, VASP's gap with the supercell's PAW files differs from our DFT code's in HSE06 by −0.042 eV (−1.1%), and in DD-RSH-CAM by −0.134 eV (−2.6%). The conduction-band bottom is set by our DFT code's gap, so depths below it from VASP's cells would change by as much against VASP's own.", "DD-RSH-CAM's share of exact exchange comes from the electronic permittivity in r²SCAN, and wasn't made self-consistent. Fitted to the screening in the random-phase approximation on r²SCAN's bands, its inverse range is 1.53 Å⁻¹.", "The search can still miss a lower structure. In 91 settled defects of a random sample, twelve further random starting structures at each charge that they held lowered the least energy at some Fermi level by over 0.1 eV in 11, in r²SCAN's first supercell. The median of those falls was 0.4 eV (17% of the gap), and the largest 1.9 eV. Counting unstable charges too, 27 of 424 states fell by over 0.1 eV. This record's values include no such further random structures.", "To scale any error here, 0.1 eV is 2.7% of this crystal's gap in HSE06. The tests and other runs of ours that the methods' notes cite mostly used earlier builds of the programs."], "on r²SCAN": ["Aligned by the mean electrostatic potential, HSE06's valence-band top lies 0.94 eV below r²SCAN's, and its conduction-band bottom 0.34 eV above r²SCAN's, whose gap is 2.48 eV with the supercell's settings. Unless it is said below, a deep level stays put while those edges move, so its depth changes by that edge's shift.", "With r²SCAN, VASP also relaxed the states that are stable or nearly so in a larger supercell, of 234 atoms whose images lie 13.5 Å apart, and corrected them likewise. That changed their energies by −0.08 eV at 0. The results include those changes, while the structures are the first cell's. Any other charge takes the change of the nearest one that was repeated. Counting from the valence-band top, the first cell alone gave no level in the gap.", "The defect is neutral at every Fermi level, with no level in the gap.", "At a charge of 0, it has 6 O at 2.02 Å, where Ge had 6 O at 1.88 to 1.91 Å.", "Where Hf has a partly filled d or f shell, its levels are less sure, since r²SCAN misplaces such a shell.", "With the Fermi level at the valence-band top, the formation energy is 2.95 eV at a charge of +2. By these runs that charge is never stable, and in a larger cell the defect may not keep it.", "O₂ is taken as no richer than at 1000 K and 1 bar, and all else is at 0 K.", "HSE06 often makes so wide a gap too narrow, by a few tenths of an eV or, in the widest, by over 2 eV, so levels may lie further from one edge or both than is given, and one just inside the true gap may be missed. The edges' error also passes into the formation energies of charged states, and of those with a shallow or localised carrier.", "The chemical potentials rest on energies at 0 K in r²SCAN, by our DFT code, of the elements, the host and any competing phases, each relaxed within its symmetry and searched for lower magnetic states in small cells. Those phases were picked from lists of known and predicted crystals by earlier calculations and learned potentials' estimates, so one may have been missed. Unmeasured cells that seem to be only the host with a little of the guest weren't counted.", "The formation energy depends only on the difference between the two chemical potentials, and other pairs may give the same."], "on HSE06": ["Our DFT code then relaxed the perfect cell and two of the defect's structures in HSE06, on the same lattice. The perfect cell's atoms moved by up to 0.01 Å, which gained 0.04 eV, and the defect's structures were given the same moves beforehand. The valence-band top and the gap of 3.78 eV are HSE06's by our DFT code for the crystal's own cell, whose atoms were relaxed likewise, but on a k-mesh and with its symmetry kept. That widened the gap by 0.02 eV.", "At each structure's end our DFT code searched for a lower electronic state, with the net spin free. The atoms were held in that search, so it can miss a state that is lower only once they have moved. For the states that count it found none more than 0.03 eV lower.", "With r²SCAN, VASP also relaxed the states that are stable or nearly so in a larger supercell, of 234 atoms whose images lie 13.5 Å apart, and corrected them likewise. That changed their energies by −0.08 eV at 0. HSE06 wasn't run in that cell, and its energies at those charges are given the same changes. Any other charge takes the change of the nearest one that was repeated.", "The defect is neutral at every Fermi level, with no level found in the gap. No positive state was found to be stable in the gap. No negative state was found to be stable in the gap.", "Counting from the valence-band top, the study from r²SCAN's energies, in HSE06's gap of 3.76 eV on r²SCAN's structure, has no level in the gap.", "At a charge of 0, it has 6 O at 2.03 Å, where Ge had 6 O at 1.87 to 1.92 Å.", "The defect's own relaxation in HSE06 gained 0.09 eV at +2 and 0.01 eV at 0.", "Where Hf has a partly filled d or f shell, its levels are less sure, since its starting structures and spins come from semilocal functionals, and a hybrid too can misplace such a shell.", "HSE06 often makes so wide a gap too narrow, by a few tenths of an eV or, in the widest, by over 2 eV, so levels may lie further from one edge or both than is given, and one just inside the true gap may be missed."], "on DD-RSH-CAM": ["Our DFT code then relaxed the perfect cell and two of the defect's structures in DD-RSH-CAM, on the same lattice. The perfect cell's atoms moved by up to 0.01 Å, which gained 0.12 eV, and the defect's structures were given the same moves beforehand. The valence-band top and the gap of 5.19 eV are DD-RSH-CAM's by our DFT code for the crystal's own cell, whose atoms were relaxed likewise, but on a k-mesh and with its symmetry kept. That widened the gap by 0.04 eV. DD-RSH-CAM's share of exact exchange falls from 100% at short range to 25% at long range, which is the inverse of the crystal's electronic permittivity, and is half way between at 0.3 Å.", "At a charge of +2, some of the holes are in a bond between the host's own O atoms. In DD-RSH-CAM the lowest such bond that we found in the perfect crystal, calculated likewise, has its own level (+2/0) 0.50 eV above the valence-band top. The defect's state in DD-RSH-CAM lies 0.28 eV higher than it would with such holes in such bonds far away (by that bond's energy in the first supercell), so they are taken as the host's, and that method counts no charge from +2 up. Whether a charge more positive than 0 is stable isn't known.", "At each structure's end our DFT code searched for a lower electronic state, with the net spin free. The atoms were held in that search, so it can miss a state that is lower only once they have moved. For the states that count it found none more than 0.03 eV lower.", "With r²SCAN, VASP also relaxed the states that are stable or nearly so in a larger supercell, of 234 atoms whose images lie 13.5 Å apart, and corrected them likewise. That changed their energies by −0.08 eV at 0. DD-RSH-CAM wasn't run in that cell, and its energies at those charges are given the same changes. Any other charge takes the change of the nearest one that was repeated.", "As the Fermi level rises through the gap, the defect's charge seems to go from +2 to 0. (+2/0) isn't settled, and came out 0.35 eV above the valence-band top and 4.84 eV below the conduction-band bottom. It takes more than one electron at once, and there the charge +1 lies at most 0.35 eV higher (which is what a free hole adds to the charge of 0), so the size of any negative U isn't known. No negative state was found to be stable in the gap.", "Counting from the valence-band top, the study from r²SCAN's energies, in HSE06's gap of 3.8 eV, has no level in the gap.", "At a charge of 0, it has 6 O at 2.03 Å, where Ge had 6 O at 1.87 to 1.92 Å. At a charge of +2, it has 6 O at 1.92 to 2.18 Å, where Ge had 6 O at 1.87 to 1.92 Å, and lies 0.5 Å off the site, and one O atom has moved 0.9 Å off its site, and two O have formed a bond of 1.44 Å.", "The defect's own relaxation in DD-RSH-CAM gained 0.20 eV at +2 and 0.03 eV at 0.", "Where Hf has a partly filled d or f shell, its levels are less sure, since its starting structures and spins come from semilocal functionals, and a hybrid too can misplace such a shell.", "In our tests on oxides of Zn, Cd or main-group metals, DD-RSH-CAM's gap was usually wider than the measured one, in nine of them by 0.7 eV on average. So this gap may be too wide, and levels may lie nearer one edge or both than is given.", "This Hf has no valence electron left to give once the defect's charge is 0, so at +2 the further holes are on the host's atoms."]}, "run_times": ["HSE06 single point, with a search for lower states, in our DFT code (96 atoms): 311 s on 8 vCPUs (AMD EPYC).", "HSE06 relaxation, with a search for lower states, in our DFT code, 3 runs (96 atoms): 208 to 1,202 s each on 8 vCPUs (AMD EPYC, Intel Xeon).", "HSE06 band edges of the host in our DFT code (6 atoms): 5 s on 16 vCPUs (AMD EPYC).", "HSE06 relaxation of the host's own cell in our DFT code (6 atoms): 18 s on 8 vCPUs (AMD EPYC).", "HSE06 band edges of the host in our DFT code (6 atoms): 11 s on 8 vCPUs (AMD EPYC).", "DD-RSH-CAM single point, with a search for lower states, in our DFT code (96 atoms): 430 s on 8 vCPUs (AMD EPYC).", "DD-RSH-CAM relaxation, with a search for lower states, in our DFT code, 3 runs (96 atoms): 293 to 2,922 s each on 8 vCPUs (AMD EPYC, Intel Xeon).", "DD-RSH-CAM band edges of the host in our DFT code (6 atoms): 8 s on 16 vCPUs (AMD EPYC).", "DD-RSH-CAM relaxation of the host's own cell in our DFT code (6 atoms): 23 s on 8 vCPUs (AMD EPYC).", "DD-RSH-CAM band edges of the host in our DFT code (6 atoms): 26 s on 8 vCPUs (AMD EPYC).", "HSE06 single point of a reference in our DFT code, 2 runs (2 atoms): 20 to 61 s each on 8 vCPUs (AMD EPYC).", "r²SCAN single point, with a search for lower states, in our DFT code, 2 runs (96 atoms): 48 to 49 s each on 8 vCPUs (AMD EPYC).", "r²SCAN single point of a reference in our DFT code, 2 runs (2 atoms): 4 to 7 s each on 8 vCPUs (AMD EPYC)."]}